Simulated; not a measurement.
{"formula": "Tb(NO3)3", "space_group": "P2_1/c", "property": "orbital make-up of the electronic states", "method": {"name": "r²SCAN+rVV10, with Löwdin's projections of the states", "program": "our DFT code", "known_error": "In our tests on 61 crystals, our DFT code and VASP agreed within 0.05 eV on a centre and 1 point on a share nine times in ten, but another choice of orbitals often changes a share by 10 to 60% of itself, and typically moves a centre by 0.1 eV, or by 0.3 for an early metal's d and 0.7 for a metal's p."}, "notes": ["Our DFT code projects the states on free atoms' orbitals, made orthogonal by Löwdin's method, and our own script averages over energy, so counts and shares are approximate.", "A shell's centre is the mean energy of the middle 80% of its filled states, over all its element's atoms, and its marks are the means around their 10% and 90% points. Its count includes its share of the bonds, so a formally empty shell has one too.", "What a shell has below the lowest energy that is counted, as in the 2s bands of N, O and F, is left out, so its count can be short.", "Energies are from the valence-band top, and states are counted down to −12 eV. A shell may have gaps between its marks, so its centre is a mean and needn't be a level. Weight in a distant band can pull a mark far out, and the centre too.", "The shares of the highest filled and the lowest empty state are means over any states that are degenerate with them. Those within 0.3 eV can differ, since a flatter band nearby can outweigh that state.", "The rest of the states lies in shells that aren't named, such as most elements' outer s, or in no orbital, as between the atoms. Most metals' empty p shells aren't projected on, so their neighbours' counts and shares take in part of that weight.", "The d shell of Tb is wide enough to take in part of the neighbours' states, so its weight in the filled states can be too high.", "The remaining notes are on the crystal's structure and ground state.", "Tb is calculated as trivalent, with its 4f electrons held in the core, so their moment and levels are left out. Its PAW file is pslibrary's, regenerated with an added f projector that was set by agreement with VASP.", "Tb's filled 4f level can really lie above the anions' bands, and narrow the gap greatly.", "The gap in r²SCAN+rVV10 is usually too narrow, unless a real 4f level lies inside it."], "structure": {"cell": {"a": 10.869, "b": 6.116, "c": 9.584, "beta": 93.12}, "sites": [["Tb", "4e", 0.2381, 0.1782, 0.2109], ["N", "4e", 0.0073, 0.1118, 0.6715], ["N", "4e", 0.2897, 0.7291, 0.1944], ["N", "4e", 0.3845, 0.2144, 0.9689], ["O", "4e", 0.0471, 0.2364, 0.5805], ["O", "4e", 0.0778, 0.0698, 0.777], ["O", "4e", 0.0978, 0.5345, 0.8422], ["O", "4e", 0.2224, 0.6788, 0.601], ["O", "4e", 0.2655, 0.2299, 0.9564], ["O", "4e", 0.3148, 0.5317, 0.1864], ["O", "4e", 0.3327, 0.6585, 0.7944], ["O", "4e", 0.4296, 0.1546, 0.0841], ["O", "4e", 0.4432, 0.2391, 0.3677]], "relaxed_in": "r²SCAN+rVV10", "starting_structure": "a calculated one from the Materials Project"}, "values": {"filled_shells": {"Tb 5d": {"electrons_per_atom": 1.2, "centre_eV": -4.18, "lower_mark_eV": -9.0, "upper_mark_eV": -0.6}, "N 2p": {"electrons_per_atom": 1.8, "centre_eV": -7.56, "lower_mark_eV": -8.1, "upper_mark_eV": -7.0}, "O 2p": {"electrons_per_atom": 4.4, "centre_eV": -3.0, "lower_mark_eV": -8.1, "upper_mark_eV": -0.5}}, "shares_within_0.3_eV_of_the_valence_band_top_percent": {"O 2p": 97, "Tb 5d": 2, "the rest": 1}, "shares_within_0.3_eV_of_the_conduction_band_bottom_percent": {"O 2p": 51, "N 2p": 39, "Tb 5d": 7, "the rest": 3}, "shares_of_the_highest_filled_state_percent": {"O 2p": 98, "Tb 5d": 1, "the rest": 1}, "shares_of_the_lowest_empty_state_percent": {"O 2p": 48, "N 2p": 39, "Tb 5d": 9, "the rest": 4}}, "ground_state": {"method": "r²SCAN+rVV10", "program": "our DFT code", "energy_above_hull_meV_per_atom": 0, "magnetic_order_without_4f_moments": "none"}, "run_times": {"this_property": ["Our DFT code, r²SCAN+rVV10 single point with density of states (52 atoms, 36 k-points, 270-point k-mesh for the density of states): 1.7 min on 16 vCPUs (AMD EPYC)."]}}